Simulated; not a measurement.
{"property": "capture of carriers at a defect's level", "host": "α-quartz SiO₂", "formula": "SiO2", "space_group": "P3_221", "defect": "an interstitial Au", "symbol": "Au_i", "level": "(+2/+1)", "series": ["Capture at the levels of Au_i in α-quartz SiO₂", "Capture at the (+2/+1) level of Au_i in α-quartz SiO₂, alone and with a neighbouring defect", "Capture at the (+2/+1) level of interstitials in α-quartz SiO₂", "Capture at the (+2/+1) level of interstitial Au, in several hosts"], "method": "Every value is calculated by DFT, and not measured, in our plane-wave PAW DFT code. Each is under its method's name: the screened hybrid HSE06; DD-r²SCAN, which is r²SCAN with a share of 1/ε∞ = 0.417 of unscreened exact exchange; the middle-range hybrid HISS; or plain r²SCAN, whose gap is too narrow. The cell has 144 sites, on r²SCAN's lattice, with one mean-value k-point and smooth cutoffs centred on 510 eV (HSE06 and HISS) and 540 eV (DD-r²SCAN and r²SCAN). Each charge's start came from a search of many sites, shapes and spins in r²SCAN and HSE06. HSE06 relaxed those starts. To find two states that a downhill path joins, one charge's structure is then given the other charge and relaxed. Each method relaxed both states at those spins, and followed each along the line through the minima, with closed shells kept unpolarised. Lower electronic states were searched for at both minima's structures, and not at the other points. The points take a looser SCF tolerance than the default, which moved a test's energy by under 0.2 meV. Where the carrier leaves its orbital on the defect, the difference of the two curves is extended as a straight line. Levels have Kumagai and Oba's correction (Phys. Rev. B 89, 195205), and count from that method's own band edges. The ions beyond the cell are added, as a second vibration that a point charge displaces, to the relaxation energies, Huang–Rhys factors, light, barriers and cross-sections. Cross-sections follow Alkauskas, Yan and Van de Walle (Phys. Rev. B 90, 075202), on each method's anharmonic curves. All take HSE06's electron–phonon coupling with the bands within 26 meV of the edge, uncorrected for the cell's charge, and a point charge's Sommerfeld factor at HSE06's harmonic mean mass. That analysis is by our own code. There is no spin–orbit coupling, dispersion term, vibrational entropy or narrowing of the gap by vibrations.", "lab_check": {"result": "This kind missed most of the marks that were set before it was compared with measurements. Only its levels passed. The figures are HSE06's, mostly for Si, Ge and GaN, and no gate oxide or silicon nitride was checked.", "levels": "Passed in HSE06 and DD-r²SCAN, and missed in the other two. 55 of 57 were found, and missed by 0.13 eV on average (10% of the gap), and by up to 0.67. DD-r²SCAN's missed by 0.13, HISS's by 0.18 and r²SCAN's by 0.28. Differences within a host missed by 0.14 eV, which is 90% of their mean size, though those over 0.2 eV had the right sign in 93% of pairs. The only three in oxides (Ga₂O₃ and ZnO) were all about 0.4 eV too shallow (34 to 71% of their depth). HSE06's gaps of GaN and AlN are 8% too narrow, and the other hybrids' 5 to 16% too wide. Oxides' gaps may be further off.", "relaxation_energies": "Missed. 20 were too large by 0.17 eV on average (53% of the measured mean), as an offset and not a factor, and the other hybrids' were larger still. In GaN about 0.07 eV of that comes from how the measured ones are defined. Changes within a host were good to 28%, and those over 0.1 eV had the right sign in 96% of pairs. Ten phonon energies were 37% too low, largely as they leave out the ions beyond the cell.", "light": "Missed. All 16 energies were too low, by 0.45 eV on average (17%; DD-r²SCAN's missed by 12% and HISS's by 11%) and by up to 1.3 in ZnO, though changes over 0.2 eV within a host all had the right sign. Ten widths in GaN were within 11% on average, but their order was unreliable.", "cross_sections": "Missed badly. 30 of 44 got a value. The 16 that release under three times their relaxation energy were off by a median factor of 10, and by up to 10⁵. The other 14 were off by a median factor of about 6,000, and by up to 10¹⁰ or more, nearly all too low, as were all 7 at attractive centres.", "barriers": "Missed. The cross-sections' own had a value for only 11, which missed by 0.02 eV on average, or as much as their size. Of the 16 classical barriers on the curves, 8 were under 0.1 eV, and the rest were 0.12 to 2.3 eV. So a high barrier or a small cross-section here doesn't show that the real capture is slow."}, "known_error": "A random sample, of 69 levels of 25 defects, was repeated in HSE06 in a cell about twice as large, at one k-point. In gaps over 2 eV the levels moved by 0.3% of the gap on average, the relaxation energies by 1.5% of their mean and the barriers by 5% of theirs. In narrower gaps those were 1.3%, 7% and 27%, the last mostly in a few cases. Cross-sections typically moved under twofold, but at worst by over 10⁵ (in Ge). By the later, fuller set of those repeats, about one in nine distances between the minima, and one in seven Huang–Rhys factors, moved by 10% or more. Searching 26 crossings in all coordinates changed their barriers by about 20% of their mean, and lowered 5 by over 0.1 eV. In a small cell, VASP's HSE06 repeated 172 sums of the two relaxation energies to 0.3% of their mean in the wider gaps, and to 0.5% in the narrower. In one more it ended in another electronic state, and was 55% higher. A barrier that rests on an extended curve is rough. Searching 47 defects again, with three times the random moves, found a state that was over 0.1 eV lower at 5 of their 154 stable charges (3%), all in oxides.", "definitions": "Q is the mass-weighted distance along the straight line from the higher charge's minimum (x = 0) to the lower's (x = 1). A charge's relaxation energy is its energy at the other's structure above its own minimum. Its phonon energy is from the cell's curvature along Q about that minimum, and its Huang–Rhys factor counts the phonons in its relaxation. A barrier on the curves is the least classical energy at which the two states meet, with the carrier at its band's edge. Tunnelling or a crossing off the line can make a real activation energy far lower, and a repulsive centre's field adds to it. Marcus's is (released − λ)²/4λ, for the mean relaxation energy λ, where the two are within twofold. A capture is inverted if it releases more than the final charge's relaxation energy. Light's energies are vertical ones, between the level and that band's edge. They're given where they lie in the gap and both charges keep the carrier on the defect, and don't show that it glows. A width is at half height, for a Gaussian. It takes one vibration along the line for all those in the cell, and so is narrower than they would give wherever soft and stiff ones both take part. A cross-section is for direct capture by many phonons alone, into one final structure, and is the coefficient over √(3kT/m), with the density-of-states mass. It leaves out capture through excited or hydrogen-like states, other vibrations, Auger capture and light, so a real one can be far larger. The carrier is taken to be in its band, though many oxides trap holes by themselves. A host's atom between the sites, with an empty site beside it, has sometimes just swung aside by about 1 Å, with its bonds whole. A small v is a vacancy.", "notes_with_values_in_HSE06_unless_they_name_another_method": ["Some of these results are doubtful; see the notes after them."], "band_gap_eV": {"HSE06": 7.82, "DD-r²SCAN": 10.58, "HISS": 8.97, "r²SCAN": 6.61}, "level_above_valence_band_eV": {"HSE06": 0.68, "DD-r²SCAN": 2.19, "HISS": 1.31, "r²SCAN": -0.04}, "distance_between_the_minima_u½Å": {"HSE06": 3.05, "DD-r²SCAN": 3.23, "HISS": 3.26, "r²SCAN": 2.82}, "longest_move_of_an_atom_Å": {"HSE06": 0.3, "DD-r²SCAN": 0.3, "HISS": 0.31, "r²SCAN": 0.28}, "part_of_each_relaxation_energy_from_ions_beyond_the_cell_eV": 0.33, "states": [{"charge": 2, "net_spin_μB": 1, "structure_in_HSE06": "One Au lies between the sites, with 6 O at 2.03 to 2.59 Å.", "relaxation_is_a_rough_one_from_an_extended_curve_in": "r²SCAN", "relaxation_energy_eV": {"HSE06": 1.04, "DD-r²SCAN": 1.16, "HISS": 1.14, "r²SCAN": 0.85}, "phonon_energy_meV": {"HSE06": 28, "DD-r²SCAN": 28, "HISS": 28, "r²SCAN": 27}, "Huang_Rhys_factor": {"HSE06": 28.0, "DD-r²SCAN": 32.0, "HISS": 32.0, "r²SCAN": 22.0}}, {"charge": 1, "net_spin_μB": 0, "structure_in_HSE06": "One Au lies between the sites, with 2 O at 2.06 Å.", "relaxation_energy_eV": {"HSE06": 1.17, "DD-r²SCAN": 1.26, "HISS": 1.25, "r²SCAN": 1.06}, "phonon_energy_meV": {"HSE06": 26, "DD-r²SCAN": 26, "HISS": 26, "r²SCAN": 27}, "Huang_Rhys_factor": {"HSE06": 34.0, "DD-r²SCAN": 38.0, "HISS": 38.0, "r²SCAN": 30.0}}], "electron_capture": {"reaction": "Au_i(+2) + e⁻ → Au_i(+1)", "centre": "attractive", "energy_released_eV": {"HSE06": 7.14, "DD-r²SCAN": 8.39, "HISS": 7.67, "r²SCAN": 6.65}, "barrier_on_the_curves_eV": {"HSE06": "over 2.5", "DD-r²SCAN": "over 2.5", "HISS": "over 2.5", "r²SCAN": "over 2.5"}, "Marcus's_barrier_eV": {"HSE06": "over 2.5", "DD-r²SCAN": "over 2.5", "HISS": "over 2.5", "r²SCAN": "over 2.5"}, "emitted_light_eV": {"HSE06": 5.97, "DD-r²SCAN": 7.14, "HISS": 6.42, "r²SCAN": 5.59}, "its_width_at_0_K_eV": {"HSE06": 0.61, "DD-r²SCAN": 0.62, "HISS": 0.61, "r²SCAN": 0.6}, "absorbed_light_that_frees_the_carrier_eV": {"DD-r²SCAN": 9.55, "HISS": 8.81}, "doubts_on_the_cross_section": "In HSE06 the capture releases over three times its relaxation energy, where one vibration gives far too little, and other routes usually take over. An attractive centre often captures much faster through its hydrogen-like states.", "direct_multiphonon_cross_section_at_300_K_cm²": {"HSE06": "under 1e-24", "DD-r²SCAN": "under 1e-24", "HISS": "under 1e-24", "r²SCAN": "under 1e-24"}, "in_HSE06": {"coupling_eV_per_u½Å": 0.017, "coupling_taken_at": "Au_i(+1)", "Sommerfeld_factor_at_300_K": 51.0}}, "hole_capture": {"reaction": "Au_i(+1) + h⁺ → Au_i(+2)", "centre": "repulsive", "energy_released_eV": {"HSE06": 0.68, "DD-r²SCAN": 2.19, "HISS": 1.31, "r²SCAN": -0.04}, "barrier_on_the_curves_eV": {"HSE06": 0.03, "HISS": 0.01}, "Marcus's_barrier_eV": {"HSE06": 0.04, "DD-r²SCAN": 0.2, "HISS": 0.0, "r²SCAN": 0.26}, "emitted_light_eV": {"DD-r²SCAN": 1.03, "HISS": 0.17}, "its_width_at_0_K_eV": {"DD-r²SCAN": 0.57}, "absorbed_light_that_frees_the_carrier_eV": {"HSE06": 1.85, "DD-r²SCAN": 3.44, "HISS": 2.56, "r²SCAN": 1.01}, "doubts_on_the_cross_section": "The coupling along the line is very weak, as it is where symmetry forbids it, so other vibrations, or a band just past the edge, may carry the capture. A point charge overstates the repulsion of so heavy or weakly screened a carrier.", "direct_multiphonon_cross_section_at_300_K_cm²": {"HSE06": "under 1e-24", "DD-r²SCAN": "under 1e-24", "HISS": "under 1e-24", "r²SCAN": "under 1e-24"}, "in_HSE06": {"coupling_eV_per_u½Å": 0.0001, "coupling_taken_at": "Au_i(+2)", "Sommerfeld_factor_at_300_K": 4.2e-10}}, "agreement_between_methods": {"the_level_lies": {"in the gap's lower half": "HSE06, DD-r²SCAN and HISS", "outside the gap": "r²SCAN"}, "the_lower_barrier_on_the_curves_is": {"the hole's": "HSE06, DD-r²SCAN, HISS and r²SCAN"}, "the_electron's_capture_is": {"inverted": "HSE06, DD-r²SCAN, HISS and r²SCAN"}, "the_hole's_capture_is": {"not inverted": "HSE06 and r²SCAN", "inverted": "DD-r²SCAN and HISS"}, "range_of_λ_among_the_hybrids_as_percent_of_its_mean": 9}, "atoms_in_HSE06": {"orbital_that_takes_the_carrier": "By Löwdin's projections at x = 0.5 and one k-point, which can make like atoms differ, it has 60% on Au1 (mostly d), 6% on O3 (mostly p), 6% on O4 (mostly p), 6% on O2 (mostly p) and 6% on O1 (mostly p), and 0% on the half of the atoms that is furthest from the defect.", "bonds_and_near_distances_that_change_most_Å_from_+2_to_+1": ["O3–Au1 2.466 → 2.735", "O4–Au1 2.467 → 2.734", "Si2–O3 1.664 → 1.630", "O4–Si1 1.663 → 1.630", "O1–Au1 2.034 → 2.064", "O2–Au1 2.034 → 2.064"], "columns": "atom | place at x = 0, in Å from the defect's middle | move to x = 1, in Å | moments at x = 0 and 1, in μB | Bader charges likewise", "nearest_atoms": ["Au1 | 0.00 0.00 0.00 | -0.03 0.05 0.00 | 0.60 0.00 | 1.05 0.56", "O1 | -1.73 -1.05 0.24 | -0.02 -0.04 -0.06 | 0.07 0.00 | -1.49 -1.55", "O2 | 1.77 0.97 -0.24 | 0.04 0.00 0.06 | 0.07 0.00 | -1.49 -1.55", "O3 | 0.45 1.53 1.88 | 0.11 0.20 0.19 | 0.07 0.00 | -1.60 -1.67", "O4 | -1.55 0.38 -1.88 | -0.23 0.00 -0.19 | 0.07 0.00 | -1.60 -1.67", "O5 | 0.28 -2.08 1.52 | 0.01 -0.12 0.00 | 0.03 0.00 | -1.64 -1.67", "Si1 | -1.03 1.77 -2.63 | -0.07 -0.03 -0.03 | 0.00 0.00 | 3.35 3.35", "Si2 | -1.02 1.78 2.63 | 0.06 0.05 0.03 | 0.00 0.00 | 3.35 3.35"]}, "curves_in_HSE06": {"columns": "x | Q in u½Å | the cell's energy in eV above its own minimum, of Au_i(+2) | of Au_i(+1). Brackets mark a point that the curve leaves out, as one charge's electrons are changing their state there or before it, and a dash one that wasn't obtained.", "points": ["-1.49 | -4.56 | 2.636 | 6.307", "-1.15 | -3.49 | 1.431 | 4.442", "-0.79 | -2.41 | 0.630 | 2.947", "-0.42 | -1.28 | 0.165 | 1.767", "0.00 | 0.00 | 0.000 | 0.833", "0.25 | 0.76 | 0.051 | 0.457", "0.50 | 1.52 | 0.193 | 0.198", "0.75 | 2.29 | 0.415 | 0.049", "1.00 | 3.05 | 0.706 | 0.000", "1.42 | 4.34 | 1.321 | 0.135", "1.89 | 5.77 | (2.092) | 0.601", "2.36 | 7.19 | – | 1.412", "2.83 | 8.62 | – | 2.619"]}, "host_crystal": {"primitive_cell_Å": ["4.9192 0.0000 0.0000", "-2.4596 4.2602 0.0000", "0.0000 0.0000 5.4160"], "supercell_matrix": [[-2, 1, 0], [-2, -3, 0], [2, 1, 2]], "nearest_image_Å": 13, "means_over_directions_in_r²SCAN": {"optical_permittivity": 2.4, "static_permittivity": 4.5, "mean_longitudinal_optical_phonon_meV": 124}, "masses_of_one_band_and_valley_in_HSE06": {"electron": {"density_of_states": 0.49, "harmonic_mean": 0.49}, "hole": {"density_of_states": 4.2, "harmonic_mean": 3.0}}}, "notes_on_the_results": {"notes_with_values_in_HSE06_unless_they_name_another_method": ["In r²SCAN the level lies outside the gap, so one of the two charges would give up its carrier to a band.", "A level that involves a strongly relaxed state can depend on the cell. "]}, "run_times": ["HSE06 relaxation and search for lower electronic states in our DFT code, 3 runs (145 atoms): 18 to 21 s each on one H200.", "HSE06 in our DFT code: both charges' relaxations, the points of both curves, and the searches for lower electronic states (145 atoms): 115 s on one H200.", "HSE06 relaxation of the perfect supercell, and band edges in the primitive cell, in our DFT code (144 atoms): 15 s on one H200.", "HSE06 electron–phonon couplings with the band edges in our DFT code (145 atoms): 98 s on one H200.", "DD-r²SCAN in our DFT code: both charges' relaxations, the points of both curves, and the searches for lower electronic states (145 atoms): 183 s on one H200.", "DD-r²SCAN relaxation of the perfect supercell, and band edges in the primitive cell, in our DFT code (144 atoms): 14 s on one H200.", "HISS in our DFT code: both charges' relaxations, the points of both curves, and the searches for lower electronic states (145 atoms): 191 s on one H200.", "HISS relaxation of the perfect supercell, and band edges in the primitive cell, in our DFT code (144 atoms): 24 s on one H200.", "r²SCAN in our DFT code: both charges' relaxations, the points of both curves, and the searches for lower electronic states (145 atoms): 357 s on 32 vCPUs (AMD EPYC).", "r²SCAN relaxation of the perfect supercell, and band edges in the primitive cell, in our DFT code (144 atoms): 10 s on 32 vCPUs (AMD EPYC)."]}